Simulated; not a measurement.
{"formula": "Sr2LaPd", "space_group": "Cmcm", "property": "plasma frequency and Fermi velocity", "method": {"name": "r²SCAN", "program": "The DFT code and BoltzTraP2 26.3.1", "known_error": "In our tests on 28 metals, its plasma frequencies missed the measured ones by 13% in the median and were mostly too high, most of all in the magnets Fe and FeSn, at 1.7 and 2.6 times the measured."}, "notes": ["BoltzTraP2 interpolated the bands from 810 irreducible k-points. The sums over the Fermi surface are at 300 K, without spin–orbit coupling. The plasma frequency is Drude's, unscreened. All electrons are taken to have one mean free path λ, which isn't calculated. Correlations that make electrons heavier are left out.", "These are the figures of the magnetic order that is given, and can change much with that order.", "The remaining notes are on the crystal's structure and ground state.", "r²SCAN can give a metal moments that are too large, or that the real one lacks, and can choose the wrong order."], "caution": "The crystal's structure or ground state is in some doubt; see the notes after the results.", "structure": {"cell": {"a": 4.098, "b": 13.791, "c": 10.731}, "sites": [["Sr", "8f", 0, 0.1406, 0.0732], ["La", "4c", 0, 0.4069, 0.25], ["Pd", "4c", 0, 0.766, 0.25]], "relaxed_in": "r²SCAN", "starting_structure": "a guess, made by putting other elements into another crystal's structure, and relaxing or resizing it with learned potentials"}, "values": {"plasma_frequency_eV": 2.0, "rms_fermi_velocity_1e5_m_per_s": 2.75, "resistivity_times_mean_free_path_1e-16_ohm_m2": 35.8, "lowest_plasma_frequency_eV": 1.94, "highest_plasma_frequency_eV": 2.1, "resistivity_times_mean_free_path_along_best_axis_1e-16_ohm_m2": 31.5, "resistivity_times_mean_free_path_along_worst_axis_1e-16_ohm_m2": 40.3, "spin_polarisation_of_current_percent": -10}, "ground_state": {"method": "r²SCAN", "program": "dft", "energy_above_hull_meV_per_atom": 87, "magnetic_order": "ferromagnetic", "kind_of_order_is_decided_in_this_method": false}, "notes_on_the_results": {"notes": ["The plasma frequency is 2.10 eV along c, 1.96 along b and 1.94 along a, with a root mean square of 2.00.", "The resistivity times λ is 31.5 × 10⁻¹⁶ Ω m² along c, 36.8 along a and 40.3 along b, with a harmonic mean of 35.8.", "The mean plasma frequency is 1.34 eV for the majority spin and 1.48 eV for the minority spin, which add in squares. In these sums the two spins have 0.43 and 0.34 states per eV and atom, with root-mean-square velocities of 2.46 and 3.07 × 10⁵ m/s. With one relaxation time, the current's spin polarisation is 10%, in favour of the minority spin.", "The remaining notes are on the crystal's structure and ground state.", "Another structure of this formula, one from Alexandria in space group P4/nmm, lies 53 meV per atom below the crystal."]}, "run_times": {"this_property": ["r²SCAN single point with band energies, 7 runs (8 atoms, 288 k-points, spin-polarised): from 24 s (bands at 339 k-points) to 94 s (bands at 810 k-points) on 16 vCPUs, summing to 6.5 min.", "BoltzTraP2, band interpolation and Boltzmann transport, 4 runs (8 atoms, 14 bands): from 3 s (134 irreducible k-points) to 9 s (810 irreducible k-points) on 4 vCPUs (AMD EPYC), summing to 21 s.", "Together these used 1.8 vCPU-hours."]}}